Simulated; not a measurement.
{"formula": "C20H32O6", "space_group": "C2", "property": "band gap", "method": {"name": "HSE06, without phonons or spin–orbit coupling, but for the values that name the coupling", "program": "dft", "known_error": "In our tests on crystals of molecules or rare-gas atoms, HSE06's gap was 2 to 4.6 eV narrower than our G₀W₀'s and 3.8 narrower than one measured band gap, though 0.3 above one edge of absorption."}, "notes": ["HSE06's band edges were sought on its k-mesh, at points where the ground state's bands lie at or near their edges, and where its own levels pointed to a narrower gap. So a place that symmetry doesn't fix is usually taken from those bands, and is only rough.", "Coordinates of k are in the reciprocal axes of the conventional cell."], "values": {"band_gap_eV": 5.52, "gap_type": "indirect", "valence_top_at": "near k = (1, 0.2, 0)", "conduction_bottom_at": "zone-boundary point k = (0, 0, 0.5)", "least_direct_gap_eV": 5.59, "least_direct_gap_at": "near k = (0.57, 0, 0.16)", "band_gap_with_spin_orbit_eV": 5.52}, "structure": {"cell": {"a": 17.351, "b": 5.446, "c": 12.725, "beta": 126.31}, "sites": [["C", "4c", 0.0073, -0.0248, 0.2342], ["C", "4c", 0.0395, 0.8296, 0.1637], ["C", "4c", 0.0578, 0.1888, 0.8514], ["C", "4c", 0.0877, 0.3461, 0.7828], ["C", "4c", 0.0908, 0.0677, 0.3655], ["C", "4c", 0.1008, 1, 0.474], ["C", "4c", 0.1433, 0.2792, 0.6547], ["C", "4c", 0.1593, 0.2407, 0.3679], ["C", "4c", 0.1797, 0.0864, 0.6088], ["C", "4c", 0.1926, 0.2622, 0.0693], ["H", "4c", 0.0224, 0.7528, 0.9266], ["H", "4c", 0.0357, 0.8561, 0.75], ["H", "4c", 0.0186, 0.3104, 0.8742], ["H", "4c", 0.0256, 0.4353, 0.6971], ["H", "4c", 0.0496, 0.8739, 0.4673], ["H", "4c", 0.0776, 0.9449, 0.138], ["H", "4c", 0.0869, 0.68, 0.2251], ["H", "4c", 0.1387, 0.4881, 0.8469], ["H", "4c", 0.1573, 0.4219, 0.4034], ["H", "4c", 0.1467, 0.3857, 0.0785], ["H", "4c", 0.1425, 0.2645, 0.2713], ["H", "4c", 0.2075, 0.9316, 0.6759], ["H", "4c", 0.2333, 0.1765, 0.4317], ["H", "4c", 0.2371, 0.3734, 0.0528], ["H", "4c", 0.2374, 0.1708, 0.6103], ["H", "4c", 0.2393, 0.1613, 0.1603], ["O", "4c", 0.1314, 0.1862, 0.7418], ["O", "4c", 0.137, 0.086, 0.9696], ["O", "4c", 0.126, 0.4904, 0.6178]], "relaxed_in": "r²SCAN+rVV10", "starting_structure": "a measured one from the Crystallography Open Database"}, "ground_state": {"method": "r²SCAN+rVV10", "program": "dft", "energy_above_hull_meV_per_atom": 169, "band_gap_eV": 4.51, "magnetic_order": "none"}, "notes_on_the_results": {"notes": ["Spin–orbit coupling doesn't change the gap in r²SCAN on this structure, and so is taken not to change HSE06's.", "The remaining notes are on the crystal's structure and ground state.", "Its volume ends 8% smaller than in the measured structure from which it began. The calculation leaves out thermal and zero-point expansion."]}, "run_times": {"this_property": ["HSE06 single point with band energies (58 atoms, 24 k-points, bands at 5 k-points): 33 s on 32 vCPUs (AMD EPYC).", "r²SCAN single point, 2 runs (58 atoms): 8 s (24 k-points) and 23 s (108 k-points) on 16 vCPUs (AMD EPYC).", "r²SCAN single point with band energies, 2 runs (58 atoms, 24 k-points): 18 s (bands at 34 k-points) and 28 s (bands at 66 k-points) on 16 vCPUs (AMD EPYC).", "r²SCAN+SOC single point with band energies (58 atoms, 24 k-points, with a search for the band edges over many further k-points): 80 s on 16 vCPUs (AMD EPYC).", "Together these used 59 vCPU-minutes.", "Of these, the runs added for a study of the band edges with spin–orbit coupling (methods run: r²SCAN, r²SCAN+SOC) used 42 vCPU-minutes.", "A calculation may also rest on runs that weren't added for it."]}}